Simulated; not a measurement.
{"formula": "LaY3O6", "space_group": "Ia-3", "property": "Seebeck coefficient against doping and temperature", "of": {"carriers": "electrons"}, "method": {"name": "Boltzmann equation at a constant relaxation time, on HSE06's bands with spin–orbit coupling, as our own script fitted them to its levels and r²SCAN's", "program": "The DFT code and BoltzTraP2 26.3.1"}, "notes": ["BoltzTraP2 interpolated the bands from 36 k-points that symmetry leaves distinct, and misses further points near the edges by about 2 meV.", "Each mass is that of one parabolic band with as many electrons and the same conductivity or Seebeck coefficient.", "While one sign of carrier conducts, the coefficient depends on how the relaxation time changes with energy, and not on its length. The second set of values has scattering in proportion to the density of states, which in doped crystals missed measurements by more, nearly always falling short, and sometimes had the wrong sign.", "Doping only moves the Fermi level in the static crystal's bands, which is crude at 10²¹ per cm³. Phonon drag and polarons are left out, and whether the crystal can be so doped or so heated isn't calculated.", "The remaining notes are on the crystal's structure and ground state.", "The gap in r²SCAN is typically 20 to 30% too narrow, by our tests."], "caution": "Some of these results are doubtful; see the notes after them.", "structure": {"cell": {"a": 10.801}, "sites": [["La", "8a", 0, 0, 0], ["Y", "24d", 0.2787, 0, 0.25], ["O", "48e", 0.1046, 0.1466, 0.6312]], "relaxed_in": "r²SCAN", "starting_structure": "an ordered model of a disordered alloy, made by putting other elements into a structure from the Materials Project or the Crystallography Open Database and relaxing it with the learned potential PET-OMat"}, "values": {"net_doping_per_cm3": [1e+18, 1e+19, 1e+20, 1e+21], "seebeck_coefficient_microvolt_per_K": {"300 K": [-413, -221, -79, -19], "600 K": [-514, -319, -149, -58], "900 K": [-597, -401, -219, -96]}, "seebeck_coefficient_with_scattering_by_density_of_states_microvolt_per_K": {"300 K": [-362, -176, -45, 66], "600 K": [-451, -256, -79, 70], "900 K": [-518, -321, -133, 30]}, "conductivity_over_relaxation_time_1e18_per_ohm_m_s": {"300 K": [0.052, 0.52, 5.1, 19], "600 K": [0.047, 0.46, 4.1, 16], "900 K": [0.031, 0.31, 2.7, 13]}, "fermi_level_above_the_conduction_band_bottom_eV": {"300 K": [-0.06, 0.01, 0.14, 0.34], "600 K": [-0.18, -0.05, 0.1, 0.3], "900 K": [-0.35, -0.16, 0.03, 0.26]}, "conductivity_mass_in_electron_masses": {"300 K": [0.54, 0.54, 0.56, 1.5], "600 K": [0.6, 0.61, 0.69, 1.8], "900 K": [0.9, 0.91, 1.0, 2.1]}, "seebeck_mass_in_electron_masses": {"300 K": [0.53, 0.53, 0.59, 0.63], "600 K": [0.59, 0.59, 0.65, 0.98], "900 K": [0.75, 0.75, 0.81, 1.1]}, "highest_power_factor_over_relaxation_time_1e10_W_per_m_K2_s": {"300 K": 3.2, "600 K": 9.1, "900 K": 15}, "doping_at_that_power_factor_per_cm3": {"300 K": 8e+19, "600 K": 1e+20, "900 K": 3e+20}, "seebeck_coefficient_at_that_power_factor_microvolt_per_K": {"300 K": -91, "600 K": -136, "900 K": -156}, "with_a_coefficient_of_at_least_100_microvolt_per_K": {"highest_power_factor_over_relaxation_time_1e10_W_per_m_K2_s": {"300 K": 3.2}, "doping_at_that_power_factor_per_cm3": {"300 K": 6e+19}, "seebeck_coefficient_at_that_power_factor_microvolt_per_K": {"300 K": -101}}, "gap_of_these_bands_eV": 5.44}, "ground_state": {"method": "r²SCAN", "program": "dft", "energy_above_hull_meV_per_atom": 26, "magnetic_order": "none"}, "notes_on_the_results": {"notes": ["The bands are r²SCAN's, corrected by a fit to HSE06's own levels at 33 k-points. Near the edges the fit misses a point that is left out of it by about 7 meV, on average.", "The bands have a gap of 5.44 eV, against a gap of 4.49 eV in r²SCAN with spin–orbit coupling. HSE06 places f bands only roughly, so these results would be unreliable if the narrow f bands of La lay near a band edge, which this calculation doesn't tell.", "Within 0.3 eV of their bottom, the conduction bands have minima at Γ (one valley) and at H (one valley, 0.23 eV higher). Valleys with a barrier of under 15 meV between them count as one.", "The highest power factor is sought among the dopings of 10¹⁷ to 10²¹ per cm³ that give the coefficient the carriers' own sign, and leave the Fermi level within 0.5 eV of the gap. At 300 K its coefficient is under 100 μV/K in size, so the carriers' own conduction of heat would leave a poor thermoelectric."], "on_the_method": {"known_error": "In our only tests with gaps over 1 eV in r²SCAN, on three oxides and TiCoSb, whose gaps reach 2.2 eV, it fell short of all 14 measured coefficients, typically by a third."}}, "run_times": {"this_property": ["r²SCAN+SOC single point with band energies, 4 runs (40 atoms, 3×3×3 k-mesh): from 15 s (bands at 3 k-points) to 92 s (bands at 37 k-points) on 16 vCPUs (AMD EPYC), summing to 2.8 min.", "Gaussian-process model of a hybrid's correction to the bands, 3 runs: 1 to 2 s each on 4 vCPUs (AMD EPYC), summing to 4 s.", "HSE06+SOC single point with band energies, 5 runs (40 atoms, 2×2×2 k-mesh, bands at 6 k-points, light settings): 3.6 to 4.5 min each on 32 vCPUs (AMD EPYC), summing to 19 min.", "BoltzTraP2, band interpolation and Boltzmann transport (40 atoms, 37 bands, 36 irreducible k-points): 4 s on 4 vCPUs (AMD EPYC).", "BoltzTraP2, band interpolation and search for valleys (40 atoms, 37 bands, 36 irreducible k-points): 2 s on 4 vCPUs (AMD EPYC).", "Together these used 11 vCPU-hours."]}}